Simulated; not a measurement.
{"formula": "Ti4MnRh5", "space_group": "P4/mmm", "property": "magnetic ground state among collinear orders", "method": {"name": "r²SCAN", "program": "dft", "known_error": "On metals of V to Ni other than oxides and halides in our tests, it told rightly whether a magnet has a net moment or is an antiferromagnet in 82 of 96, made strong magnets' net moments 14% too large on average, and gave moments to 13 of 22 that have no magnetic order. Its competing phases and elements may have used any of our builds. Put on one zero, their energies agreed within 0.13 meV per atom in nine of ten, but about one magnetic run in fifty ended in another state."}, "notes": ["The moments are spins alone, and a site's is that within a sphere whose radius is about 0.4 of its atom's shortest bond.", "A label such as Rh2 counts that element's sites, in the structure's order.", "Moments that are too large can reverse the polarisation's sign, as they do in iron.", "In our tests r²SCAN made most magnetic metals' net moments too large, a few by over half. A weak moment can be several times too large, and even a large one may not be real."], "caution": "Some of these results are doubtful; see the notes after them.", "values": {"magnetic_order": "ferromagnetic", "kind_of_order_is_decided_in_this_method": false, "net_moment_μB_per_formula_unit": 4.98, "magnetisation_T": 0.4, "site_moments_μB": {"Mn": 4.07, "Rh2": 0.41}, "spin_polarisation_at_fermi_level_percent": -7, "list_of_orders": [{"order": "spins opposed in none of the Mn–Mn pairs at 3.13 Å and all at 14.95 Å", "energy_meV_per_magnetic_atom": -0.7}, {"order": "parallel spins", "energy_meV_per_magnetic_atom": 0}, {"order": "spins opposed in none of the Mn–Mn pairs at 3.13 Å and half at 14.95 Å", "energy_meV_per_magnetic_atom": 0.4}, {"order": "spins opposed in 1/4 of the Mn–Mn pairs at 3.13 Å and none at 14.95 Å", "energy_meV_per_magnetic_atom": 70}, {"order": "spins opposed in all of the Mn–Mn pairs at 3.13 Å and none at 14.95 Å", "energy_meV_per_magnetic_atom": 74}]}, "structure": {"cell": {"a": 3.129, "c": 14.954}, "sites": [["Ti", "2g", 0, 0, 0.1966], ["Ti", "2g", 0, 0, 0.3999], ["Mn", "1a", 0, 0, 0], ["Rh", "1d", 0.5, 0.5, 0.5], ["Rh", "2h", 0.5, 0.5, 0.1035], ["Rh", "2h", 0.5, 0.5, 0.3001]], "relaxed_in": "r²SCAN", "starting_structure": "a calculated one from the Alexandria database"}, "ground_state": {"method": "r²SCAN", "program": "dft", "energy_above_hull_meV_per_atom": 25}, "notes_on_the_results": {"notes": ["By their coarse meshes of k-points, the list's energies can be several meV off.", "The polarisation is averaged over about 0.1 eV, and is negative since it favours the minority spin.", "The magnetic order is undecided, since the lowest states are too close to rank with confidence. One of them has opposed spins and no net moment, and the values are for another.", "This is the lowest state found from ten collinear starts. The list's distances and energies, per Mn, are from rougher runs with fewer k-points, on the structure relaxed from parallel spins. With the full k-points, and relaxed only where that promised a gain, the best other state lies 1.3 meV per Mn higher. The list leaves out further states, from +77 up."]}}